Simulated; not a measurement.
{"formula": "Hf3Zr2Bi2", "space_group": "C2/m", "property": "plasma frequency and Fermi velocity", "method": {"name": "r²SCAN", "program": "The DFT code and BoltzTraP2 26.3.1", "known_error": "In our tests on 28 metals, its plasma frequencies missed the measured ones by 13% in the median and were mostly too high, most of all in the magnets Fe and FeSn, at 1.7 and 2.6 times the measured."}, "notes": ["BoltzTraP2 interpolated the bands from 988 irreducible k-points. The sums over the Fermi surface are at 300 K, without spin–orbit coupling. The plasma frequency is Drude's, unscreened. All electrons are taken to have one mean free path λ, which isn't calculated. Correlations that make electrons heavier are left out."], "values": {"plasma_frequency_eV": 2.5, "rms_fermi_velocity_1e5_m_per_s": 2.9, "resistivity_times_mean_free_path_1e-16_ohm_m2": 24.2, "lowest_plasma_frequency_eV": 2.14, "highest_plasma_frequency_eV": 2.83, "resistivity_times_mean_free_path_along_best_axis_1e-16_ohm_m2": 19.8, "resistivity_times_mean_free_path_along_worst_axis_1e-16_ohm_m2": 31.3}, "structure": {"cell": {"a": 10.926, "b": 4.024, "c": 7.744, "beta": 104.04}, "sites": [["Hf", "2a", 0, 0, 0], ["Hf", "4i", 0.1257, 0, 0.449], ["Zr", "4i", 0.405, 0, 0.2592], ["Bi", "4i", 0.3154, 0, 0.8191]], "relaxed_in": "r²SCAN", "starting_structure": "a calculated one from the Alexandria database"}, "ground_state": {"method": "r²SCAN", "program": "dft", "energy_above_hull_meV_per_atom": 75, "magnetic_order": "none"}, "notes_on_the_results": {"notes": ["The plasma frequency is 2.83 eV along [10−1], 2.49 along b and 2.14 at 19° from [101], with a root mean square of 2.50. On their own k-mesh, these sums have 0.67 states per eV and atom at the Fermi level.", "The resistivity times λ is 19.8 × 10⁻¹⁶ Ω m² along [10−1], 24.2 along b and 31.3 at 20° from [101], with a harmonic mean of 24.2."]}, "run_times": {"this_property": ["r²SCAN single point with band energies, 5 runs (7 atoms, 288 k-points): from 11 s (bands at 134 k-points) to 33 s (bands at 320 k-points) on 16 vCPUs, summing to 84 s.", "BoltzTraP2, band interpolation and Boltzmann transport, 3 runs (7 atoms, 5 bands): from 2 s (134 irreducible k-points) to 3 s (988 irreducible k-points) on 4 vCPUs (AMD EPYC), summing to 8 s.", "Together these used 23 vCPU-minutes."]}}